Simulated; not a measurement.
{"formula": "LiBa2OsO6", "space_group": "Fm-3m", "property": "orbital make-up of the electronic states", "method": {"name": "r²SCAN, with Löwdin's projections of the states", "program": "our DFT code", "known_error": "In our tests on 61 crystals, our DFT code and VASP agreed within 0.05 eV on a centre and 1 point on a share nine times in ten, but another choice of orbitals often changes a share by 10 to 60% of itself, and typically moves a centre by 0.1 eV, or by 0.3 for an early metal's d and 0.7 for a metal's p."}, "notes": ["Our DFT code projects the states on free atoms' orbitals, made orthogonal by Löwdin's method, and our own script averages over energy, so counts and shares are approximate.", "A shell's centre is the mean energy of the middle 80% of its filled states, over all its element's atoms, and its marks are the means around their 10% and 90% points. Its count includes its share of the bonds, so a formally empty shell has one too.", "What a shell has below the lowest energy that is counted, as in the 2s bands of N, O and F, is left out, so its count can be short.", "Energies are from the Fermi level, and states are counted down to −12 eV, or −17 for Ba 5p. A shell may have gaps between its marks, so its centre is a mean and needn't be a level. Weight in a distant band can pull a mark far out, and the centre too.", "Densities of states are of both spins, and are converged to about 5%, except beside narrow peaks and in dips. Those at the Fermi level are averaged over about 0.1 eV, so beside a steep edge they take in its tail.", "The rest of the states lies in shells that aren't named, such as most elements' outer s, or in no orbital, as between the atoms. Most metals' empty p shells aren't projected on, so their neighbours' counts and shares take in part of that weight.", "The empty d shell of Ba is projected on for the shares, and not for the counts.", "The d shell of Ba is wide enough to take in part of the neighbours' states, so its weight at the Fermi level can be too high.", "These states are calculated without spin–orbit coupling, which would split Ba 5p and Os 5d.", "The remaining notes are on the crystal's structure and ground state.", "Without a U, r²SCAN can turn an insulating oxide or halide with moments into a metal.", "The magnetic orders were compared without spin–orbit coupling, which is strong on Os, and can change which is lowest.", "r²SCAN can give a metal moments that are too large, or that the real one lacks, and can choose the wrong order."], "values": {"filled_shells": {"Ba 5p": {"electrons_per_atom": 5.9, "centre_eV": -11.85, "lower_mark_eV": -12.2, "upper_mark_eV": -10.5}, "Os 5d": {"electrons_per_atom": 4.8, "centre_eV": -6.44, "lower_mark_eV": -7.0, "upper_mark_eV": -3.0}, "O 2p": {"electrons_per_atom": 5.0, "centre_eV": -3.55, "lower_mark_eV": -6.6, "upper_mark_eV": -2.0}}, "states_at_the_fermi_level_per_eV_per_atom": 0.37, "mean_states_per_eV_per_atom_in_ranges_from_the_fermi_level": {"−1.5 to 0 eV": 0.067, "−0.3 to 0 eV": 0.27, "0 to 0.3 eV": 0.58, "0 to 1.5 eV": 0.33}, "shares_at_the_fermi_level_percent": {"O 2p": 47, "Os 5d": 44, "Ba 5d": 5, "the rest": 4}, "states_at_the_fermi_level_per_eV_per_atom_of_its_element": {"Ba 5d": 0.094, "Os 5d": 1.63, "O 2p": 0.29}}, "structure": {"cell": {"a": 8.099}, "sites": [["Li", "4a", 0, 0, 0], ["Ba", "8c", 0.25, 0.25, 0.25], ["Os", "4b", 0.5, 0.5, 0.5], ["O", "24e", 0.2669, 0, 0]], "relaxed_in": "r²SCAN", "starting_structure": "a measured one from the Crystallography Open Database"}, "ground_state": {"method": "r²SCAN", "program": "our DFT code", "energy_above_hull_meV_per_atom": 0, "magnetic_order": "ferromagnetic"}, "notes_on_the_results": {"notes": ["Within 1.5 eV of the Fermi level the density of states, per eV and atom and averaged over about 0.1 eV, is highest (0.67) at +0.15 eV. It stays above half of that from −0.13 to +0.97 eV. Unaveraged, it is under 0.002, as in a gap or a very light band, from about −1.58 to −0.63 eV."]}, "run_times": {"this_property": ["Our DFT code, r²SCAN single point with density of states, 2 runs (10 atoms, 8×8×8 k-mesh, 14×14×14 k-mesh for the density of states, spin-polarised): 13 s each on 16 vCPUs (AMD EPYC).", "Of these, the runs added for the analysis of the shells (methods run: r²SCAN) used 3.5 vCPU-minutes.", "Of these, the runs added for the analysis of the Fermi level (methods run: r²SCAN) used 3.5 vCPU-minutes.", "A calculation may also rest on runs that weren't added for it."]}}